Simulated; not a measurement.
{"formula": "Pt2ZnAl", "space_group": "P4/mmm", "property": "surface energy and work function", "of": {"face": "(0 0 1)", "termination": "half a plane of Zn, with Pt at 1.86 Å beneath it as cut"}, "method": {"name": "r²SCAN on a slab", "program": "dft", "known_error": "In our r²SCAN tests, work functions were 0.2 eV too low on average and up to 0.7 (37 faces of 16 crystals), and five elements' mean surface energies within 21% of measurement; compounds' are untested."}, "notes": ["The surface stress is rough: in our test on one face of a metal, it went from 0.8 to 1.9 N/m with the mesh and the thickness.", "The cut leaves half of one plane on each side, and a face that ends in a whole plane can have very different values.", "The cut breaks 49.7 Pt–Zn (2.73 Å) and 12.4 Zn–Zn (2.84 Å) bonds per nm², for the two new faces together.", "The slab is bare and stoichiometric. A learned potential (PET-OMat) chose its cut and starting positions, from which r²SCAN relaxed it. A reconstruction may have been missed, and no other thickness was tried.", "The values leave out spin–orbit coupling."], "values": {"surface_energy_J_per_m2": 1.43, "work_function_eV": 4.14, "tensile_surface_stress_averaged_over_directions_N_per_m": 0.0, "outer_atoms_move_out_from_slab_middle_A": {"Zn": -0.28}}, "structure": {"cell": {"a": 2.836, "c": 7.088}, "sites": [["Pt", "2g", 0, 0, 0.2621], ["Zn", "1c", 0.5, 0.5, 0], ["Al", "1d", 0.5, 0.5, 0.5]], "relaxed_in": "r²SCAN", "starting_structure": "a calculated one from the Alexandria database", "slab": {"atoms": 16, "thickness_A": 14.2, "surface_cell": {"a": 2.84, "b": 5.67, "gamma": 90.0}}}, "ground_state": {"method": "r²SCAN", "program": "dft", "energy_above_hull_meV_per_atom": 16, "magnetic_order": "none"}, "run_times": {"this_property": ["The learned potential PET-OMat, first guess at the structure, which DFT may not use (4 atoms): 9 s on 4 vCPUs (AMD EPYC).", "The learned potential PET-OMat, screening and relaxations of candidate slabs, 3 runs (at most 112 atoms): from 15 s (1 face) to 2.2 min (14 faces) on 16 vCPUs, summing to 3.0 min.", "r²SCAN relaxation in a fixed cell, 4 runs (cell with vacuum): from 10 s (16 atoms, 91 k-points, 4 steps) to 2.2 min (48 atoms, 39 k-points, 12 steps) on 16 vCPUs, summing to 3.9 min.", "r²SCAN single point, 5 runs: from 9 s (8 atoms, 2,000 k-points) to 81 s (24 atoms, 160 k-points, cell with vacuum) on 16 vCPUs, summing to 3.6 min.", "r²SCAN single point, 3 runs: from 31 s (4 atoms, 3,600 k-points) to 59 s (8 atoms, 2,000 k-points) on 4 vCPUs (Intel Xeon), summing to 2.3 min.", "Together these used 3.0 vCPU-hours.", "These runs were for 4 cuts of its faces together."]}}